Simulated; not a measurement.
{"formula": "Y4PdAg2Ga", "space_group": "R-3m", "property": "optical response and colour of a metal", "method": {"name": "r²SCAN", "program": "dft", "known_error": "In our tests on 21 metals, its reflectance near 633 nm missed the measured one by 4 percentage points in the median, but by 19 to 28 in copper, TiN and AuAl₂, and in an earlier test by 38 in VN."}, "notes": ["The spectrum is that of independent particles, without local fields or spin–orbit coupling. The free electrons' damping isn't calculated, but taken as 0.1 eV. The transitions between bands are smeared by 0.1 eV, and their lifetimes, which would smooth peaks and dips, are left out.", "A reflectance is a flat surface's at normal incidence, and the colour is that of its mirror reflection in daylight. They and ε are means over polarisations. The film is free-standing and has that mean ε, and the sunlight is AM1.5G. The sphere is far smaller than the wavelength, and a value for a range is a mean over photon energy.", "r²SCAN puts the filled d bands of Ag too high, so any transitions from them begin too low, in a true metal by some tenths of an eV.", "The lowest plasmon is taken as the first energy at which ε₁ rises through zero with an ε₂ under 2, or under 5 if that zero is sharp. The strongest peak of energy loss can lie far higher. Over 8 eV ε₁ often grazes zero, so the plasmon can be many eV wide, and another zero could have counted. Its energy hasn't been tested against measurement."], "values": {"unscreened_plasma_energy_of_free_electrons_eV": 4.15, "least_unscreened_plasma_energy_over_polarisations_eV": 4.0, "polarisation_of_plasmon_and_onset": "none, as they are those of the mean ε", "lowest_plasmon_eV": 11.73, "interband_onset_eV": null, "reflectance_percent": {"450 nm": 41, "550 nm": 39, "633 nm": 46, "650 nm": 47}, "permittivity_at_633_nm": {"ε1": -1.7, "ε2": 9.9}, "interband_ε2": {"0.5 eV": 60, "0.75 eV": 42, "1 eV": 26, "1.25 eV": 17, "1.5 eV": 12, "2 eV": 9.5, "3 eV": 11, "5 eV": 6.8}, "plasmonic_quality_−ε1/ε2_at_633_nm": 0.17, "colour_CIELAB": {"L*": 70, "a*": 5, "b*": 0, "C*": 5}, "sunlight_absorbed_by_an_opaque_piece_percent": 44, "daylight_through_a_10_nm_film_percent": 42, "width_of_hyperbolic_range_eV": 0.0, "absorption_of_a_small_sphere_in_water_um2_per_um3": {"400 to 700 nm": 22, "700 to 1350 nm": 8.6}, "mean_interband_ε2_from_800_to_2500_nm": 29}, "structure": {"cell": {"a": 5.059, "c": 24.832}, "sites": [["Y", "6c", 0, 0, 0.1224], ["Y", "6c", 0, 0, 0.373], ["Pd", "3a", 0, 0, 0], ["Ag", "6c", 0, 0, 0.2469], ["Ga", "3b", 0, 0, 0.5]], "relaxed_in": "r²SCAN", "starting_structure": "a calculated one from the Alexandria database"}, "ground_state": {"method": "r²SCAN", "program": "dft", "energy_above_hull_meV_per_atom": 23, "magnetic_order": "none"}, "notes_on_the_results": {"notes": ["The free electrons' plasma energy is 4.15 eV (4.2 across c and 4.0 along c). The mean ε₁ first rises through zero at 2.15 eV, but with an ε₂ of 9.5 that is too damped to count as a plasmon. The lowest zero that is sharp, or has little loss, is the plasmon at 11.73 eV.", "The mean ε₂ of the transitions between bands is already over 1 at 0.3 eV, the lowest energy that is looked at, so no onset is given. A clear window, in which it stays under 1 just above the plasmon, is looked for only where the plasmon lies under 5 eV.", "The absorption of a small sphere of it in water has no strong, clear peak between 0.5 and 5 eV, but rises to 69 μm² per μm³ by 5 eV. The sphere's plasmon needs ε₁ near −3.5 and a small ε₂.", "From 3.06 eV to 3.32 eV, ε₁ is negative for one polarisation and positive for another, and that is the widest of several such stretches. But to count as hyperbolic it has to be larger in size than ε₂ in both, and no such range is 0.05 eV wide. Within that stretch it comes nearest at 3.20 eV, where ε is −0.69 + 9.4i across c and 1.6 + 9.4i along c."]}, "run_times": {"this_property": ["r²SCAN single point with independent-particle optics (8 atoms, 392 k-points, 135 bands, k·p interpolation between the k-points): 90 s on 4 vCPUs (AMD EPYC)."]}}